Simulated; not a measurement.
{"formula": "CsCdScF6", "space_group": "Imma", "property": "electric field gradients and quadrupole couplings", "method": {"name": "r²SCAN", "program": "dft", "known_error": "In our tests on 74 crystals, 83 quadrupole couplings of various elements lay typically 10% from the measured ones, and within 25% four times in five, though small ones can be far off."}, "notes": ["The gradients are for atoms at rest. Vzz is the tensor's principal value of largest size. A coupling is the size of eQVzz/h, for the isotope's tabulated quadrupole moment Q (Stone, IAEA, INDC(NDS)-0833, 2021). A site's number counts its element's sites in the structure's order.", "The remaining notes are on the crystal's structure and ground state.", "The gap of a halide in r²SCAN is typically 25 to 35% too narrow, by our tests."], "caution": "Some of these results are doubtful; see the notes after them.", "structure": {"cell": {"a": 7.732, "b": 7.875, "c": 10.976}, "sites": [["Cs", "4e", 0, 0.25, 0.6233], ["Cd", "4c", 0.25, 0.25, 0.25], ["Sc", "4a", 0, 0, 0], ["F", "4e", 0, 0.25, 0.3423], ["F", "4e", 0, 0.25, 0.9583], ["F", "16j", 0.1844, 0.0327, 0.1256]], "relaxed_in": "r²SCAN", "starting_structure": "a calculated one from the Alexandria database"}, "values": {"sites": {"Cs": {"Vzz_1e21_V_per_m2": 0.69, "asymmetry": 0.44, "isotope": "133Cs", "quadrupole_coupling_size_MHz": 0.057, "highest_NQR_line_MHz": 0.012}, "Cd": {"Vzz_1e21_V_per_m2": 7.35, "asymmetry": 0.73}, "Sc": {"Vzz_1e21_V_per_m2": 2.14, "asymmetry": 0.15, "Vzz_axis": "along b", "isotope": "45Sc", "quadrupole_coupling_size_MHz": 11.4, "highest_NQR_line_MHz": 2.43}, "F1": {"Vzz_1e21_V_per_m2": 5.99, "asymmetry": 0.86}, "F2": {"Vzz_1e21_V_per_m2": 4.14, "asymmetry": 0.23}, "F3": {"Vzz_1e21_V_per_m2": 4.15, "asymmetry": 0.61}}}, "ground_state": {"method": "r²SCAN", "program": "dft", "energy_above_hull_meV_per_atom": 20, "magnetic_order": "none"}, "notes_on_the_results": {"notes": ["Where the asymmetry is near 1, Vzz's sign and axis say little."]}, "run_times": {"this_property": ["r²SCAN single point with electric field gradients (18 atoms, 5×5×5 k-mesh): 29 s on 4 vCPUs (Intel Xeon)."]}}